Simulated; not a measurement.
{"formula": "CaAg2(CO3)2", "space_group": "P-3", "property": "relaxed structure and formation energy", "method": {"name": "r²SCAN+rVV10", "program": "dft", "known_error": "On layered crystals in our tests, it missed measured formation enthalpies by 0.08 eV per atom and volumes by 1.9% on average. Its competing phases and elements may have used any of our builds. Put on one zero, their energies agreed within 0.13 meV per atom in nine of ten, but about one magnetic run in fifty ended in another state."}, "notes": ["A learned potential took the relaxation's first steps, and DFT finished it. No distortion of lower symmetry was looked for, except any that an order of spins or orbitals brings, so the crystal may be unstable against one.", "The hull is built from a list of measured and predicted phases of these elements, in the same method. Most of those were relaxed by a learned potential and then loosely by DFT, which in a few left the potential's cell as it was.", "In our tests the cohesive energies of 22 transition metals missed by 0.4 eV per atom on average, and a compound carries its elements' errors in proportion.", "Our list of phases has no other structure of this formula, so none was compared.", "r²SCAN+rVV10 puts Cu's and Ag's filled d levels too high, so such a compound's gap is typically 0.8 to 1.5 eV too narrow, and can close."], "caution": "Some of these results are doubtful; see the notes after them.", "structure": {"cell": {"a": 5.319, "c": 5.811}, "sites": [["Ag", "2d", "1/3", "2/3", 0.2888], ["Ca", "1a", 0, 0, 0], ["C", "2d", "1/3", "2/3", 0.7694], ["O", "6g", 0.1242, 0.4014, 0.7686]], "relaxed_in": "r²SCAN+rVV10", "before_relaxation": {"source": "a calculated one from the Alexandria database", "space_group": "P-3", "cell": {"a": 5.371, "c": 6.47}, "sites": [["Ag", "2d", "1/3", "2/3", 0.2777], ["Ca", "1a", 0, 0, 0], ["C", "2d", "1/3", "2/3", 0.785], ["O", "6g", 0.1224, 0.4022, 0.7844]]}}, "values": {"formation_energy_eV_per_atom": -1.534, "energy_above_hull_meV_per_atom": 72, "cohesive_energy_eV_per_atom": 5.27, "band_gap_eV": 2.57, "gap_is_direct": false, "least_direct_gap_eV": 3.38, "density_g_per_cm3": 4.38, "volume_Å3_per_atom": 12.94, "magnetic_order": "none", "dimensions_of_bonding": 3, "is_polar": false, "nearest_neighbours_Å": {"C–O": 1.29, "Ag–O": 2.3, "Ca–O": 2.32}, "neighbours": {"Ag": "3 O at 2.30 Å and 5 C (1 at 2.79, 1 at 3.02 and 3 at 3.09 Å) [6 more O at 3.07 to 3.10 Å]", "Ca": "6 O at 2.32 Å [CaO₆ octahedron]", "C": "3 O at 1.29 Å and 5 Ag (1 at 2.79, 1 at 3.02 and 3 at 3.09 Å)", "O": "1 C at 1.29 Å, 1 Ag at 2.30 Å and 1 Ca at 2.32 Å"}, "shortest_distances_of_other_pairs_Å": {"Ag–Ca": 3.5, "Ag–Ag": 3.93}, "lowest_mixture_of_other_formulas": [{"formula": "Ag2CO3", "space_group": "P2_1/m", "share_of_atoms": 0.545, "formation_energy_eV_per_atom": -0.874, "structure_is_from": "the Materials Project"}, {"formula": "CaCO3", "space_group": "Pnma", "share_of_atoms": 0.455, "formation_energy_eV_per_atom": -2.484, "structure_is_from": "the Materials Project"}], "energy_above_that_mixture_meV_per_atom": 72}, "notes_on_the_results": {"notes": ["In a separate calculation of its elastic constants at 0 K, a strain lowered the structure's energy, so it came out mechanically unstable. These values are for it undistorted.", "Through its 3 O, Ag shares corners with 3 Ca and 3 C. Through its 6 O, Ca shares corners with 6 Ag and 6 C. Through its 3 O, C shares corners with 3 Ag and 3 Ca.", "The strongest bonds, judged by their lengths, form layers, but the longer bonds between those, of which the shortest is Ag–C at 2.79 Å, add up to enough for the network to count as three-dimensional. They wouldn't if all were about 0.1 Å longer, so calling it three-dimensional says little about how firmly the layers hold.", "The formation energy is relative to fcc Ag, fcc Ca, graphite and O₂ molecules.", "No moments survive from a start with parallel spins.", "The band gap is indirect, from L to Γ. The least direct gap lies at Γ."]}, "run_times": {"relaxation_and_ground_state": ["The learned potential PET-MAD, first guess at the structure, which DFT may not use (11 atoms): 11 s on 4 vCPUs (Intel Xeon).", "r²SCAN+rVV10 single point (11 atoms, 72 k-points, spin-polarised): 10 s on 4 vCPUs (AMD EPYC).", "r²SCAN+rVV10 relaxation (11 atoms, 72 k-points, 8 steps): 16 s on 4 vCPUs (AMD EPYC).", "r²SCAN+rVV10 relaxation (11 atoms, 324 k-points, 2 steps): 7 s on 16 vCPUs (AMD EPYC).", "r²SCAN+rVV10 single point with band energies (11 atoms, 81 k-points, bands at 95 k-points): 7 s on 16 vCPUs (AMD EPYC).", "r²SCAN+rVV10 single point with band energies (11 atoms, 81 k-points, bands at 35 k-points): 10 s on 4 vCPUs (AMD EPYC).", "Together these used 6.9 vCPU-minutes."]}}